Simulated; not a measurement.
{"property": "migration barrier of a dopant or an impurity", "host": "Y2O3", "host_structure": "bixbyite", "guest": "S", "defect": "interstitial S", "charge": -2, "unpaired_electrons": 0, "choice_of_charge": "A rough first look in r²SCAN tried the charges +2, 0 and −2. This one was taken as the lowest of those over part of the gap. It needn't be the stable one at a given Fermi level.", "definition": "The highest point of the lowest path that was found on which the guest can travel without end in at least one direction, counted from the defect's lowest form (a form is a relaxed local minimum), at a fixed charge and spin. As for diffusion in equilibrium, the path needn't pass through that form, though a guest that starts there has to get out of it first. The guest may take a host atom's site while that atom stays beside it (within 3.3 Å for the lowest form, unless the path has a lower one, and about 4.7 Å on the way, or 0.3 Å more in the larger cell). It leaves out the energy to form the defect, and any trapping at others.", "method": "Plane-wave PAW DFT in our DFT code, on the host's r²SCAN lattice, with the supercell fixed and all atoms free. Forms were relaxed from many starts and joined by climbing-image elastic bands, in r²SCAN at 420 eV, in 80 sites with one mean-value k-point. The search then went on from its low forms and hops in 320 sites with the Γ point. In all it took 138 relaxations and 78 bands in r²SCAN. r²SCAN's barrier is from single points on the deciding structures, at 520 eV with one mean-value k-point. HSE06's adds to each of those the change from r²SCAN to HSE06 in the 80-site cell, where both relaxed the forms and the bands. HSE06 had no search of its own. The barrier has no spin polarisation. Single points at 420 eV, with the searches' k-points, then tested the lowest form and the highest saddle against r²SCAN's triplet and, if that lay under 2.5 eV above, against a start with opposite spins. Warnings about magnetism can come from those. A charged cell has a uniform background, and no correction, which would nearly cancel in a barrier. There is no zero-point, thermal, spin–orbit or added dispersion term.", "known_errors": "Against measured barriers of interstitials, r²SCAN missed 13 in covalent semiconductors, mostly silicon, by 0.11 eV on average (at worst 0.75 too low); 5 of H, Li and He in TiO₂, SnO₂ and In₂O₃ by 0.42 eV on average (at worst 1.15 too low); and 10 loosely measured ones, most in nitrides, by 0.43 eV on average (at worst 1.15 too low). HSE06 did about as well. None was of a halogen or in HfO₂, ZrO₂ or Al₂O₃, and a measured barrier can include trapping or be along a harder direction. The search can miss a lower form or path. A second one, with other random starts and twice the effort, moved 3 of 97 barriers by over 0.1 eV. VASP, on the same structures, came within 0.02 eV of 18 r²SCAN barriers of closed-shell defects in hosts with a gap, on average, and 0.11 at worst.", "doubts": ["Some of these results are doubtful; see the notes after them."], "migration_barrier_eV": {"r2SCAN": 1.69, "HSE06": 1.64}, "r2SCAN_barrier_is_for_travel": "in all three dimensions", "directions": {"about": "These are r²SCAN's as relaxed, and those by extent count from form A. Directions and planes are in the conventional cell, and stand for their equivalents, which together may span more dimensions than one path does. All but the lowest had a lighter search, and so are upper bounds.", "r2SCAN_barriers_by_extent_of_travel_eV": {"in all three dimensions": 1.68}}, "path": {"about": "Structures and energies here are r²SCAN's as relaxed, before the final single points, and energies count from form A. A letter stands for all of a form's copies by symmetry, and a hop may be taken either way. Up to five of the lowest forms are listed, with those on the path. Other atoms than those named may lie well off their sites.", "forms": {"A": {"r2SCAN_energy_eV": 0.0, "is": "S 0.6 Å from a site of O, with a displaced O atom 2.9 Å from it. Nearest to the guest are 4 Y at 2.43 to 2.72 Å and 2 O at 2.87 to 2.96 Å."}, "B": {"r2SCAN_energy_eV": 0.09, "is": "S 0.6 Å from a site of O, with a displaced O atom 2.8 Å from it. Nearest to the guest are 4 Y at 2.42 to 2.72 Å, 1 O at 2.79 Å and 1 O at 3.02 Å."}, "C": {"r2SCAN_energy_eV": 0.97, "is": "S between the sites. Nearest to the guest are 6 Y at 2.66 to 2.67 Å and at least 6 O at 2.72 to 2.73 Å."}, "D": {"r2SCAN_energy_eV": 0.98, "is": "S between the sites, with a displaced O atom 2.9 Å from it. Nearest to the guest are 3 Y at 2.48 to 2.74 Å, 1 O at 2.70 Å, 2 O at 2.91 to 2.93 Å and 1 Y at 3.01 Å."}, "E": {"r2SCAN_energy_eV": 1.11, "is": "S between the sites. Nearest to the guest are 4 Y at 2.48 to 2.71 Å and 5 O at 2.76 to 2.96 Å."}, "F": {"r2SCAN_energy_eV": 1.23, "is": "S 0.8 Å from a site of O, with a displaced O atom 3.0 Å from it. Nearest to the guest are 4 Y at 2.47 to 2.77 Å and 2 O at 3.00 to 3.02 Å."}}, "hops": [{"hop": 1, "between": ["C", "A"], "largest_moves": "O by 2.1 Å and S by 1.9 Å", "r2SCAN_energies_along_it_eV": [0.97, 0.99, 1.09, 1.3, 0.99, 0.46, 0.21, 0.0]}, {"hop": 2, "between": ["F", "A"], "largest_moves": "S by 2.4 Å and O by 2.1 Å", "r2SCAN_energies_along_it_eV": [1.23, 1.34, 1.49, 1.21, 1.01, 0.97, 0.54, 0.15, 0.0]}, {"hop": 3, "between": ["B", "F"], "largest_moves": "O by 2.3 Å and S by 0.7 Å", "r2SCAN_energies_along_it_eV": [0.09, 0.45, 1.06, 1.68, 1.42, 1.23], "is_the_highest": true}, {"hop": 4, "between": ["B", "B"], "largest_moves": "O by 2.5 Å, S by 2.5 Å and O by 2.4 Å", "r2SCAN_energies_along_it_eV": [0.09, 0.95, 1.29, 1.34, 1.34, 1.31, 1.17, 0.65, 0.09]}], "a_sequence_of_hops_that_repeats": [1, 1, 2, 3, 4, 3, 2], "at_the_highest_saddle": "Nearest to the guest are 4 Y at 2.46 to 2.75 Å and 3 O at 2.93 to 3.06 Å."}, "r2SCAN_as_relaxed_by_sites_in_the_supercell_eV": {"80": 1.64, "320": 1.69, "80, for the larger cell's form and saddle": 1.64}, "structures": {"about": "The cells are the host's r²SCAN ones. The atoms are those within 4.5 Å of the guest, in Å from it, as r²SCAN relaxed them. The saddle needn't lie beside the lowest form.", "space_group": "Ia-3 (206)", "conventional_cell_ang": [[10.609, 0.0, 0.0], [0.0, 10.609, 0.0], [0.0, 0.0, 10.609]], "supercell_ang": [[-10.609, 10.609, 10.609], [10.609, -10.609, 10.609], [10.609, 10.609, -10.609]], "lowest_form": ["S 0.00 0.00 0.00", "Y 1.62 -1.74 -0.48", "Y -1.70 1.72 -0.57", "Y 1.05 1.33 2.04", "Y -1.55 -1.21 1.88", "O -2.80 0.15 0.60", "O 2.75 0.13 1.08", "O 0.08 2.96 0.69", "O 0.13 -2.96 0.89", "O -2.40 0.12 -2.03", "O 0.25 -2.54 -1.99", "O 2.61 -0.39 -1.92", "O 0.13 -0.27 3.34", "O -0.01 2.52 -2.28", "Y -1.30 -1.33 -3.25", "Y 1.61 1.26 -3.18", "O -2.84 -2.59 0.63", "Y -1.31 -3.71 -0.63", "O -2.84 2.75 1.09", "Y -3.86 -1.19 -0.85", "Y 3.99 0.92 -0.59", "Y 1.24 3.91 -0.95", "O 2.89 2.54 -1.73", "O -2.76 0.16 3.27", "O 3.13 -2.87 0.64", "O 0.07 0.12 -4.34", "O -0.27 2.60 3.55", "O -2.67 -2.80 -2.22"], "highest_saddle": ["S 0.00 0.00 0.00", "Y 1.98 -1.12 -0.94", "Y -1.52 -0.77 1.84", "Y -1.50 1.98 -0.66", "Y 1.43 1.48 1.81", "O 0.03 2.84 0.71", "O 0.16 -2.10 -2.20", "O -2.91 0.52 0.79", "O 3.13 0.20 0.54", "O -2.34 0.09 -2.15", "O -0.07 0.11 3.24", "O 1.98 -2.53 0.56", "O -2.29 -2.43 0.44", "O 0.07 2.85 -1.99", "O 2.79 0.41 -2.43", "Y -0.72 -3.57 -0.79", "Y -3.74 -0.92 -0.76", "Y -1.08 -0.93 -3.69", "O 2.75 2.97 0.78", "Y 1.54 2.02 -3.41", "Y 3.92 1.74 -0.80", "O -2.57 3.47 0.69", "Y 1.34 4.17 -0.57", "O 0.58 2.93 3.31"]}, "notes_on_the_results": {"doubts": ["In r²SCAN a form with the displaced host atom further from the guest, or the host further rearranged, lies up to 1.1 eV below the lowest compact form. It isn't the zero here, so the barrier may be too low by that much, or the defect may break up before it travels."]}, "warnings_in_any_run_including_those_set_aside": {"cutoff_below_recommended": "The cutoff of 420 eV is below the recommended 500 eV.", "changed_orbitals": "An atom's p, d or f electrons moved to other orbitals or atoms between two SCF runs.", "neb_end_point": "The last end point is at least 1.078 eV higher than another geometry on the same side of the energy maximum, so the barrier from this end point is underestimated."}, "run_times": ["a first look at one charge, with several r²SCAN relaxations side by side, in our DFT code (81 atoms): 577 s on 16 vCPUs (AMD EPYC).", "a stretch of the search, which is many r²SCAN relaxations and elastic bands, in our DFT code, 3 runs (81 to 321 atoms): 3,740 to 6,095 s each on 16 vCPUs (AMD EPYC).", "r²SCAN single point, in our DFT code, 2 runs (81 atoms): 18 to 24 s each on 16 vCPUs (AMD EPYC).", "r²SCAN single point, at the higher cutoff and on the finer mesh, in our DFT code, 6 runs (321 atoms): 147 to 201 s each on 16 vCPUs (AMD EPYC).", "relaxations in r²SCAN and then in HSE06, in our DFT code, 2 runs (81 atoms): 82 to 83 s each on 16 vCPUs (AMD EPYC).", "elastic bands in r²SCAN and then in HSE06, with their ends' relaxations, in our DFT code, 4 runs (81 atoms): 316 to 517 s each on 16 vCPUs (AMD EPYC).", "HSE06 single point, in our DFT code (81 atoms): 55 s on 16 vCPUs (AMD EPYC).", "r²SCAN single points that test a closed shell against spin-polarised states, in our DFT code, 3 runs (81 to 321 atoms): 60 to 423 s each on 16 vCPUs (AMD EPYC)."]}